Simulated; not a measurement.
{"formula": "Eu2GeSe4", "space_group": "P2_1", "property": "Mössbauer parameters", "of": {"nucleus": "151Eu"}, "method": {"name": "r²SCAN+rVV10", "program": "dft", "known_error": "In our tests its isomer shifts missed 26 measured ones by 1.3 mm/s on average, of a range of 14."}, "notes": ["The parameters are for atoms at rest. Velocities are for the γ ray of 21.54 keV. The coupling is eQVzz, for the ground level's tabulated quadrupole moment Q of +903 mb (Stone, IAEA, INDC(NDS)-0833, 2021). A site's number counts its element's sites in the structure's order.", "The isomer shift is against EuF₃, from the density at the nucleus by a straight line that is fitted to the measured shifts of 26 sites. It spreads the shifts of Eu(II) about half as widely again as they are measured. For Eu(III) it has held only in oxides and a fluoride. Beside Cl and Br, r²SCAN left that ion partly divalent, and its shift 4 mm/s too low. We haven't compared this nucleus's calculated couplings with measured ones.", "Spin–orbit coupling is left out, which can move the gradients at and beside Eu. In our tests it moved some heavy elements' by next to nothing, and Bi's in Bi₂Se₃ by over half.", "The gradients are those of the magnetic state, whose order, uneven filling of the orbitals or slight distortion can give a site a gradient or an asymmetry that the structure's symmetry forbids.", "The remaining notes are on the crystal's structure and ground state.", "A real form can lie above another if it is made at high pressure or temperature. DFT can also misrank two forms, as r²SCAN puts rutile above anatase, and hcp Co above bcc.", "r²SCAN can make the volume of a compound of divalent Eu 5% too small.", "r²SCAN puts europium's filled 4f states too high, so the real gap may be much wider than r²SCAN's.", "r²SCAN+rVV10 can choose the wrong magnetic order, or give one to a crystal that really has none."], "structure": {"cell": {"a": 6.881, "b": 7.07, "c": 8.227, "beta": 107.81}, "sites": [["Eu", "2a", 0.2247, 0, 0.0562], ["Eu", "2a", 0.2501, 0.9863, 0.5626], ["Ge", "2a", 0.2338, 0.5304, 0.8065], ["Se", "2a", 0.0206, 0.2693, 0.2623], ["Se", "2a", 0.0231, 0.259, 0.7508], ["Se", "2a", 0.4217, 0.5848, 0.0953], ["Se", "2a", 0.4254, 0.5686, 0.6135]], "relaxed_in": "r²SCAN+rVV10", "starting_structure": "a measured one from the Crystallography Open Database"}, "values": {"sites": {"Eu1": {"isomer_shift_mm_per_s": -12.1, "quadrupole_coupling_mm_per_s": -7.36, "Vzz_1e21_V_per_m2": -5.86, "asymmetry": 0.1, "Vzz_axis": "at 36° to its shortest bond (to Se)"}, "Eu2": {"isomer_shift_mm_per_s": -12.6, "quadrupole_coupling_mm_per_s": 6.44, "Vzz_1e21_V_per_m2": 5.12, "asymmetry": 0.5, "Vzz_axis": "at 50° to its shortest bond (to Se)"}}, "mean_isomer_shift_mm_per_s": -12.3}, "ground_state": {"method": "r²SCAN+rVV10", "program": "dft", "energy_above_hull_meV_per_atom": 23, "magnetic_order": "ferromagnetic"}, "notes_on_the_results": {"notes": ["No hyperfine field is given, since in our tests at Eu and Gd its contact part was 3 to 8 times the whole measured field.", "The remaining notes are on the crystal's structure and ground state.", "Another structure of this formula, one built by analogy with a form of Sr₂GeSe₄, in space group Ama2, lies 10 meV per atom below the crystal."]}, "run_times": {"this_property": ["r²SCAN+rVV10 single point with electric field gradients (14 atoms, 120 k-points, spin-polarised): 1.9 min on 16 vCPUs (AMD EPYC)."]}}